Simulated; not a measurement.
{"formula": "La2FeNi3As4", "space_group": "P-4m2", "property": "plasma frequency and Fermi velocity", "method": {"name": "r²SCAN", "program": "The DFT code and BoltzTraP2 26.3.1", "known_error": "In our tests on 28 metals, its plasma frequencies missed the measured ones by 13% in the median and were mostly too high, most of all in the magnets Fe and FeSn, at 1.7 and 2.6 times the measured."}, "notes": ["BoltzTraP2 interpolated the bands from 1066 irreducible k-points. The sums over the Fermi surface are at 300 K, without spin–orbit coupling. The plasma frequency is Drude's, unscreened. All electrons are taken to have one mean free path λ, which isn't calculated. Correlations that make electrons heavier are left out.", "These are the figures of the magnetic order that is given, and can change much with that order.", "The remaining notes are on the crystal's structure and ground state.", "r²SCAN puts the magnetic metals Cr, Fe and Co too low in energy beside many of their compounds, so one that has been made can seem unstable, most of all where that element is among its competing phases.", "r²SCAN can give a metal moments that are too large, or that the real one lacks, and can choose the wrong order."], "values": {"plasma_frequency_eV": 2.27, "rms_fermi_velocity_1e5_m_per_s": 2.47, "resistivity_times_mean_free_path_1e-16_ohm_m2": 28.5, "lowest_plasma_frequency_eV": 1.31, "highest_plasma_frequency_eV": 2.63, "resistivity_times_mean_free_path_along_best_axis_1e-16_ohm_m2": 22.6, "resistivity_times_mean_free_path_along_worst_axis_1e-16_ohm_m2": 59.1}, "structure": {"cell": {"a": 4.252, "c": 9.567}, "sites": [["La", "2g", 0, 0.5, 0.2543], ["Fe", "1a", 0, 0, 0], ["Ni", "1b", 0.5, 0.5, 0], ["Ni", "2g", 0, 0.5, 0.612], ["As", "1c", 0.5, 0.5, 0.5], ["As", "1d", 0, 0, 0.5], ["As", "2g", 0, 0.5, 0.8692]], "relaxed_in": "r²SCAN", "starting_structure": "a calculated one from the Alexandria database"}, "ground_state": {"method": "r²SCAN", "program": "dft", "energy_above_hull_meV_per_atom": 36, "magnetic_order": "antiferromagnetic"}, "notes_on_the_results": {"notes": ["The plasma frequency is 2.63 eV in the ab plane and 1.31 along c, with a root mean square of 2.27. On their own k-mesh, these sums have 0.56 states per eV and atom at the Fermi level.", "The resistivity times λ is 22.6 × 10⁻¹⁶ Ω m² in the ab plane and 59.1 along c, with a harmonic mean of 28.5."]}, "run_times": {"this_property": ["r²SCAN single point with band energies, 12 runs (20 atoms, 256 k-points, spin-polarised): from 48 s (bands at 30 k-points) to 10 min (bands at 355 k-points) on 16 vCPUs (AMD EPYC), summing to 46 min.", "BoltzTraP2, band interpolation and Boltzmann transport, 5 runs (20 atoms, 16 bands): from 3 s (30 irreducible k-points) to 16 s (1,066 irreducible k-points) on 4 vCPUs (AMD EPYC), summing to 38 s.", "Together these used 12 vCPU-hours."]}}